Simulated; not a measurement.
{"formula": "RbKPb2Sb2", "space_group": "P3m1", "property": "spin–orbit splittings at the band edges", "method": {"name": "r²SCAN with spin–orbit coupling", "program": "dft", "known_error": "In our tests on 11 semiconductors with no atom heavier than tellurium, r²SCAN's split-off energies were typically 5% under the measured ones (in Carrier and Wei, arXiv:cond-mat/0403409), while its gaps are usually too narrow, and its spin splittings have had only one test against measurement (Sakano et al., arXiv:1205.3005)."}, "notes": ["The bands, and so the gap, were made self-consistent with spin–orbit coupling, with no atom moved.", "Coordinates of k are in the reciprocal axes of the conventional cell.", "The remaining notes are on the crystal's structure and ground state.", "The ground state's two gaps alone don't show whether spin–orbit coupling has inverted the bands.", "Without spin–orbit coupling, the gap in r²SCAN+rVV10 of a compound of Pb, Bi or Po can be far wider than the real one, as it is in PbTe and Bi₂Te₃.", "With spin–orbit coupling a gap in r²SCAN+rVV10 is usually too narrow, unless the bands are inverted, so it needn't be nearer the real one than the gap without."], "caution": "Some of these results are doubtful; see the notes after them.", "values": {"r²SCAN_gap_without_the_coupling_eV": 0.56, "r²SCAN_gap_with_the_coupling_eV": 0.23, "valence_top_at": "near k = (0.04, 0.04, 0)", "conduction_bottom_at": "near k = (0.04, 0.02, 0)", "valence_spin_splitting_meV": 230, "conduction_spin_splitting_meV": 370, "conduction_spin_splitting_coefficient_α_eV_Å": 2.0}, "structure": {"cell": {"a": 4.553, "c": 12.855}, "sites": [["Rb", "1a", 0, 0, 0], ["K", "1b", "1/3", "2/3", 0.5007], ["Pb", "1c", "2/3", "1/3", 0.2122], ["Pb", "1c", "2/3", "1/3", 0.6982], ["Sb", "1a", 0, 0, 0.3245], ["Sb", "1b", "1/3", "2/3", 0.8102]], "relaxed_in": "r²SCAN+rVV10", "starting_structure": "a calculated one from the Open Quantum Materials Database"}, "ground_state": {"method": "r²SCAN+rVV10", "program": "dft", "energy_above_hull_meV_per_atom": 1, "magnetic_order": "none"}, "notes_on_the_results": {"notes": ["In so narrow a gap the coupling may have inverted the bands, which this calculation doesn't check.", "Without the coupling, neither edge is a threefold level that lies clear of the other bands, so no split-off energy is given.", "Spins at the valence edge: the band's two branches lie 228 meV apart. The edge lies 0.115 Å⁻¹ from Γ, where time reversal makes them meet, and 449 meV higher than the band there. That is more than the splitting, so the edge has been moved by something else, and no linear coefficient describes it.", "Spins at the conduction edge: the band's two branches lie 369 meV apart. The edge lies 0.088 Å⁻¹ from Γ, where time reversal makes them meet, and 130 meV lower than the band there. Near Γ they part by 2αk, with a linear coefficient α of 2.00 eV Å across [0 0 1] and next to nothing along it. The spins circle round the point at right angles to k, in Rashba's pattern. Their component along any one axis makes up at most 50% of their squared length, with each direction of k weighted by its splitting squared. Rashba's pattern makes up 100% of the spins' squared length, with the same weights."]}, "run_times": {"this_property": ["r²SCAN single point, 2 runs (6 atoms): 6 s (50 k-points) and 14 s (192 k-points) on 4 vCPUs (Intel Xeon).", "r²SCAN single point with band energies, 5 runs (6 atoms, 144 k-points): from 6 s (bands at 15 k-points) to 26 s (bands at 70 k-points) on 4 vCPUs, summing to 64 s.", "r²SCAN+SOC single point with band energies (6 atoms, 72 k-points, with a search for the band edges over many further k-points): 30 s on 16 vCPUs (Intel Xeon).", "Together these used 14 vCPU-minutes."]}}